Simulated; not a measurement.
{"material": "amorphous SiO₂/largely crystalline HfO₂ with an oxide layer of 50% Tb and 50% Tm", "family": "dipole layers between amorphous silica and largely crystalline hafnia", "design": {"dopant": "Tb", "codopant": "Tm", "share": 50}, "added_cations_1e14_per_cm2": {"Tb": 3.63, "Tm": 3.63}, "method": "Learned potentials made this structure. NEP89 quenched the two films, and PET-MAD relaxed them, and then, with every mass set to 25 u, melted the middle of the stack at 5000 K, held it at 3200 K for 4.5 ps, cooled it to 1400 K in 9 ps and then to 100 K, and relaxed it. r²SCAN in our DFT code at 500 eV (PAW, Γ point, dipole correction) then relaxed it for up to 12 steps, towards 0.12 eV/Å. Atoms tagged 0 stayed where the potentials put them, and those tagged 2 moved as one body. The undoped stacks' and crystalline oxides' values were calculated beforehand in our DFT code, with the same PAW files. A threshold shift is the vacuum step of a blank, which is the same stack with a layer of HfO₂, less this stack's. The learned potential is poor for open 4f shells, so it melted Y in place of Tb, and only the DFT relaxation tells the two apart. There Tb is trivalent, with its 4f electrons held in the core, so their levels are left out of the gap. The learned potential is poor for open 4f shells, so it melted Lu in place of Tm, and only the DFT relaxation tells the two apart. There Tm is trivalent, with its 4f electrons held in the core, so their levels are left out of the gap.", "check_against_measurements": "This method missed its check: for six elements, differences between mean shifts were 0.32 V off, where 0.25 was allowed and predicting no change gives 0.44. That supports a large change's direction, and not its size. The other quantities are unchecked. No measured shift was compared for Tb. No measured shift was compared for Tm.", "limits": "There is no silicon channel, gate metal or fixed charge, and the layer was put at the interface by hand. The potentials have no explicit long-range electrostatics. PET-MAD's energies favour large dipoles more than r²SCAN's do, so it probably exaggerates differences between layers. The slab's free faces can set its gap. The melt's height is fixed by an assumed volume for each oxide, which the added thickness mostly repeats.", "note": "This is one small glass. Its step scatters from glass to glass by 0.6 to 1.2 V, depending on the layer, so only the mean of many is a prediction. A state's shares are as our DFT code divides it among the atoms, and another division would give other shares.", "caution": "Some of these results are doubtful; see the notes after them.", "zero_of_the_shifts": "The blank only adds HfO₂ to HfO₂, which should shift nothing, yet its vacuum step lies 0.26 ± 0.05 V from that of the stack with no layer, for an unknown cause. So the zero of these shifts is unsure by about that much, and those from the blank were mostly more negative than the measured ones.", "threshold_shift_of_all_cells_V": {"mean": -0.295, "standard_error": 0.077, "cells": 128, "mean_from_the_stack_with_no_layer": -0.03}, "r2SCAN": {"vacuum_step_hafnia_less_silica_eV": -1.266, "slab_gap_eV": 4.177, "highest_filled_state_shares": {"O": 0.95, "Si": 0.0, "Hf": 0.05, "Tb": 0.0, "Tm": 0.0}, "lowest_empty_state_shares": {"O": 0.47, "Si": 0.01, "Hf": 0.15, "Tb": 0.15, "Tm": 0.22}, "threshold_shift_V": -0.103, "largest_force_left_eV_per_angstrom": 0.207, "dopants": {"Tb": {"effective_coordination_number": 4.63, "oxygen_bond_angstrom": 2.264, "share_of_its_oxygens_on_Si": 0.44, "share_of_its_oxygens_on_Hf": 0.61}, "Tm": {"effective_coordination_number": 4.99, "oxygen_bond_angstrom": 2.183, "share_of_its_oxygens_on_Si": 0.15, "share_of_its_oxygens_on_Hf": 0.85}}, "Si_O_Si_bridges": 42, "oxygens_on_one_Si": 12, "O_O_bonds": 0}, "structure_from_the_learned_potentials": {"cell_angstrom": [10.5, 10.5, 29.0], "elements": "O O Si O O O O Si Si O O Si O O O Si O O Si Si Si O O Si O O O Si O O Si Si O O O O O Si Si O O O Si Si O O Si O O Si O O O O O O O O O Si O Si Si O O O O Si Si O O Si Hf O O O Hf Hf O O O Hf O Hf O Hf Hf O O Hf Hf O O O O Hf O O O O Hf Hf O Hf Hf O O O O O O O O O Hf Hf Hf Hf O O O O O Hf O O Hf O O O O Hf O O O Hf Hf O O O Hf O O O Tb Tm O O O Tb Tm O O O O O Tm Tb O Tm O O Tb O", "tags": "10001011101011000110110111110011001110110101000100010101111001010000100011221212111121222222212221121212211211221112122212211111111212221122122111111111111111111111", "positions_angstrom": [[7.67, 2.997, 12.142], [0.514, 7.755, 7.91], [7.578, 5.099, 5.949], [5.448, 2.96, 7.303], [0.108, 9.831, 11.542], [6.96, 9.418, 5.732], [8.771, 9.702, 13.56], [8.039, 4.441, 12.797], [2.842, 0.412, 9.469], [1.35, 4.02, 5.364], [1.634, 1.039, 12.656], [0.034, 3.964, 6.349], [1.402, 1.059, 9.955], [2.75, 2.986, 11.473], [3.249, 5.728, 5.595], [6.077, 6.374, 8.203], [7.47, 6.648, 5.375], [9.938, 6.238, 9.734], [8.337, 2.061, 11.03], [3.808, 7.034, 6.359], [5.28, 2.614, 13.677], [8.58, 4.046, 14.295], [5.039, 7.69, 5.53], [0.605, 0.845, 11.326], [3.254, 7.721, 11.357], [5.182, 3.286, 12.191], [5.965, 1.212, 13.978], [4.088, 3.803, 11.14], [6.71, 7.757, 7.636], [0.316, 5.029, 7.54], [7.866, 0.961, 9.043], [2.264, 2.527, 12.95], [4.504, 6.445, 7.733], [2.979, 3.756, 7.436], [9.909, 1.93, 11.442], [3.598, 10.458, 10.791], [1.167, 3.55, 13.46], [4.164, 3.02, 8.26], [10.05, 6.281, 11.349], [1.344, 2.154, 15.779], [4.05, 3.232, 5.112], [2.015, 6.146, 9.365], [5.555, 2.891, 5.697], [1.424, 8.694, 15.208], [9.461, 0.794, 8.543], [3.743, 1.508, 8.668], [9.966, 0.881, 7.013], [7.795, 0.522, 10.648], [0.534, 10.145, 6.701], [2.902, 4.169, 5.845], [2.411, 9.718, 8.44], [6.127, 6.397, 9.804], [6.595, 4.036, 5.185], [6.829, 5.53, 12.899], [0.008, 2.388, 6.737], [7.933, 2.568, 9.505], [9.419, 7.596, 12.044], [3.708, 5.371, 11.412], [9.262, 5.009, 11.929], [0.559, 6.25, 8.551], [9.084, 4.483, 5.783], [9.932, 8.972, 12.769], [1.488, 8.949, 7.354], [4.576, 3.758, 9.63], [8.576, 0.774, 6.203], [6.12, 1.372, 5.522], [6.996, 5.216, 7.484], [7.029, 0.372, 6.458], [2.468, 6.39, 10.915], [2.605, 8.134, 6.469], [6.599, 0.377, 8.082], [6.583, 7.89, 6.011], [7.476, 3.17, 16.124], [4.197, 8.881, 18.178], [6.411, 5.547, 23.88], [1.492, 0.299, 22.074], [6.337, 9.154, 18.249], [2.603, 9.046, 22.356], [7.607, 7.466, 14.882], [9.269, 3.797, 21.875], [5.852, 2.25, 16.872], [1.44, 5.53, 17.6], [7.717, 0.233, 18.216], [9.411, 3.597, 19.621], [3.969, 2.049, 23.844], [10.491, 3.432, 15.044], [0.017, 0.295, 23.461], [4.022, 0.299, 21.88], [9.218, 2.048, 23.835], [2.606, 2.048, 22.365], [7.853, 5.546, 22.352], [9.216, 5.551, 23.831], [6.412, 9.042, 23.88], [3.091, 6.66, 17.916], [1.16, 2.047, 23.888], [5.268, 0.293, 23.465], [4.02, 3.796, 21.881], [10.302, 9.29, 19.305], [7.606, 5.219, 16.465], [6.738, 3.794, 22.073], [3.795, 7.374, 19.678], [5.266, 7.294, 23.458], [1.87, 7.268, 15.872], [5.267, 3.795, 23.466], [7.855, 2.046, 22.358], [2.775, 5.705, 20.264], [0.593, 4.377, 19.02], [1.489, 3.797, 22.075], [5.515, 4.17, 19.115], [5.776, 7.218, 19.373], [9.267, 7.295, 21.869], [6.739, 0.295, 22.071], [8.288, 5.551, 19.941], [2.704, 8.982, 20.271], [3.988, 7.791, 16.331], [0.014, 3.796, 23.464], [6.268, 6.014, 14.974], [2.603, 5.548, 22.358], [1.159, 5.549, 23.882], [9.271, 0.3, 21.873], [5.446, 6.371, 16.855], [4.017, 7.294, 21.874], [6.412, 2.043, 23.884], [3.406, 0.176, 19.471], [8.037, 2.065, 20.323], [2.914, 9.378, 15.024], [9.042, 0.236, 19.744], [2.562, 0.747, 17.74], [9.203, 2.141, 16.002], [0.773, 8.568, 13.688], [7.944, 7.595, 17.994], [0.014, 7.296, 23.456], [7.872, 9.008, 20.23], [1.486, 7.297, 22.064], [3.969, 9.044, 23.831], [7.853, 9.045, 22.35], [6.704, 5.642, 18.41], [5.859, 9.158, 16.293], [6.737, 7.296, 22.063], [1.161, 9.043, 23.88], [9.287, 7.567, 19.622], [9.218, 9.047, 23.826], [3.967, 5.549, 23.836], [10.2, 1.73, 18.945], [3.472, 2.22, 16.4], [3.446, 3.878, 19.584], [3.586, 2.397, 13.985], [2.858, 3.94, 17.485], [5.843, 3.774, 14.717], [5.477, 6.962, 11.711], [6.426, 2.11, 18.913], [4.628, 6.989, 14.504], [5.357, 0.31, 19.27], [5.498, 8.912, 12.73], [1.12, 6.164, 11.778], [0.27, 9.362, 16.133], [6.766, 9.603, 14.266], [9.26, 7.054, 16.272], [10.46, 6.825, 18.156], [0.427, 0.8, 17.112], [2.879, 1.964, 20.219], [0.154, 5.105, 16.05], [3.404, 9.48, 12.636], [7.992, 3.511, 18.144]]}, "structure_after_r2SCAN": {"cell_angstrom": [10.5, 10.5, 29.0], "elements": "O O Si O O O O Si Si O O Si O O O Si O O Si Si Si O O Si O O O Si O O Si Si O O O O O Si Si O O O Si Si O O Si O O Si O O O O O O O O O Si O Si Si O O O O Si Si O O Si Hf O O O Hf Hf O O O Hf O Hf O Hf Hf O O Hf Hf O O O O Hf O O O O Hf Hf O Hf Hf O O O O O O O O O Hf Hf Hf Hf O O O O O Hf O O Hf O O O O Hf O O O Hf Hf O O O Hf O O O Tb Tm O O O Tb Tm O O O O O Tm Tb O Tm O O Tb O", "tags": "10001011101011000110110111110011001110110101000100010101111001010000100011221212111121222222212221121212211211221112122212211111111212221122122111111111111111111111", "positions_angstrom": [[7.478, 3.375, 11.708], [0.514, 7.755, 7.91], [7.578, 5.099, 5.949], [5.448, 2.96, 7.303], [-0.253, 10.102, 11.261], [6.96, 9.418, 5.732], [8.505, 9.803, 13.371], [7.829, 4.619, 12.67], [2.766, 0.465, 9.441], [1.35, 4.02, 5.364], [1.364, 1.166, 12.474], [0.034, 3.964, 6.349], [1.325, 1.191, 9.783], [2.539, 3.186, 11.429], [3.249, 5.728, 5.595], [6.077, 6.374, 8.203], [7.47, 6.648, 5.375], [9.913, 6.21, 9.715], [8.244, 2.366, 10.764], [3.808, 7.034, 6.359], [4.998, 2.692, 13.646], [8.211, 3.946, 14.111], [5.039, 7.69, 5.53], [0.411, 1.054, 11.095], [3.158, 7.832, 11.258], [4.986, 3.219, 12.122], [6.005, 1.523, 14.06], [3.95, 3.888, 11.105], [6.71, 7.757, 7.636], [0.316, 5.029, 7.54], [7.854, 1.03, 8.963], [2.03, 2.607, 12.854], [4.504, 6.445, 7.733], [2.979, 3.756, 7.436], [9.816, 2.259, 11.194], [3.417, 10.556, 10.827], [0.987, 3.605, 13.506], [4.164, 3.02, 8.26], [9.979, 6.412, 11.32], [0.796, 1.882, 15.563], [4.05, 3.232, 5.112], [1.996, 6.141, 9.365], [5.555, 2.891, 5.697], [0.988, 8.77, 14.979], [9.461, 0.794, 8.543], [3.743, 1.508, 8.668], [9.966, 0.881, 7.013], [7.696, 0.796, 10.586], [0.534, 10.145, 6.701], [2.902, 4.169, 5.845], [2.411, 9.718, 8.44], [6.115, 6.428, 9.8], [6.595, 4.036, 5.185], [6.606, 5.673, 12.816], [0.008, 2.388, 6.737], [7.92, 2.681, 9.175], [9.299, 7.788, 11.8], [3.657, 5.471, 11.406], [9.184, 5.26, 12.097], [0.559, 6.25, 8.551], [9.084, 4.483, 5.783], [9.685, 9.206, 12.508], [1.488, 8.949, 7.354], [4.49, 3.815, 9.615], [8.576, 0.774, 6.203], [6.12, 1.372, 5.522], [6.996, 5.216, 7.484], [7.029, 0.372, 6.458], [2.402, 6.462, 10.909], [2.605, 8.134, 6.469], [6.599, 0.377, 8.082], [6.583, 7.89, 6.011], [6.948, 3.047, 15.833], [3.601, 8.668, 18.015], [5.667, 5.303, 23.685], [0.748, 0.055, 21.879], [5.723, 8.948, 18.087], [1.859, 8.802, 22.161], [7.24, 7.54, 14.805], [8.525, 3.554, 21.68], [5.241, 2.182, 16.569], [0.875, 5.197, 17.693], [7.086, 0.031, 17.988], [8.69, 3.365, 19.464], [3.225, 1.805, 23.649], [10.074, 3.312, 14.895], [-0.728, 0.052, 23.266], [3.278, 0.056, 21.685], [8.473, 1.805, 23.64], [1.862, 1.805, 22.17], [7.109, 5.302, 22.157], [8.472, 5.308, 23.636], [5.668, 8.798, 23.685], [2.448, 6.485, 17.643], [0.416, 1.803, 23.693], [4.523, 0.049, 23.27], [3.275, 3.552, 21.686], [9.611, 9.082, 19.113], [7.133, 5.141, 16.268], [5.994, 3.55, 21.878], [3.149, 7.139, 19.442], [4.522, 7.05, 23.263], [1.417, 7.282, 15.426], [4.523, 3.551, 23.271], [7.111, 1.802, 22.163], [2.066, 5.451, 19.964], [-0.085, 4.078, 19.015], [0.745, 3.553, 21.88], [4.936, 3.964, 18.906], [5.132, 6.962, 19.194], [8.522, 7.052, 21.674], [5.995, 0.051, 21.876], [7.608, 5.333, 19.752], [2.032, 8.72, 20.07], [3.405, 7.682, 16.114], [-0.73, 3.553, 23.268], [5.847, 6.093, 14.852], [1.859, 5.305, 22.163], [0.414, 5.305, 23.687], [8.526, 0.057, 21.678], [4.902, 6.3, 16.661], [3.273, 7.05, 21.679], [5.668, 1.799, 23.689], [2.737, -0.061, 19.327], [7.314, 1.837, 20.124], [2.466, 9.523, 15.051], [8.363, 0.024, 19.567], [1.844, 0.49, 17.628], [8.706, 2.031, 15.817], [0.59, 8.923, 13.378], [7.377, 7.41, 17.824], [-0.73, 7.052, 23.26], [7.159, 8.806, 20.036], [0.742, 7.053, 21.868], [3.225, 8.801, 23.635], [7.109, 8.802, 22.155], [6.115, 5.446, 18.186], [5.323, 9.084, 16.149], [5.993, 7.052, 21.868], [0.417, 8.8, 23.685], [8.625, 7.355, 19.465], [8.474, 8.803, 23.631], [3.223, 5.305, 23.641], [9.497, 1.511, 18.778], [2.874, 1.878, 16.276], [2.921, 3.596, 19.487], [3.348, 2.276, 13.869], [2.233, 3.617, 17.417], [5.39, 3.974, 14.577], [5.365, 7.178, 11.637], [5.821, 1.905, 18.575], [4.217, 7.067, 14.279], [4.667, 0.182, 19.022], [5.267, 9.122, 12.76], [1.044, 6.319, 11.773], [-0.301, 9.191, 15.886], [6.56, 9.661, 14.291], [8.896, 6.938, 16.162], [9.921, 6.598, 18.118], [-0.258, 0.638, 16.929], [2.167, 1.715, 20.057], [-0.266, 4.905, 16.025], [3.117, 9.537, 12.648], [7.384, 3.333, 17.891]]}, "notes_on_the_results": {"known_limit": "Where our DFT code holds a lanthanide's 4f shell in the core, it uses pslibrary's PAW files with an added f projector. That projector was set by agreement with VASP, so a repeat in VASP isn't wholly independent. "}, "run_times": ["melt and quench of 2 cells with the learned potential PET-MAD, 64 runs (164 atoms): 1,967 to 5,433 s each on 4 vCPUs (AMD EPYC, Intel Xeon).", "r²SCAN relaxation in our DFT code, 128 runs (164 atoms): 155 to 978 s each on 16 vCPUs (AMD EPYC, Intel Xeon).", "HSE06 single point in our DFT code, 4 runs (164 atoms): 608 to 1,750 s each on 16 vCPUs (AMD EPYC, Intel Xeon)."]}